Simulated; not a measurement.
{"formula": "La4Si2O7S3", "space_group": "I4_1/amd", "property": "relaxed structure and formation energy", "method": {"name": "r²SCAN", "program": "dft", "known_error": "On oxides and halides in our tests, it missed measured formation enthalpies by 0.07 eV per atom and volumes by 1% on average. Its competing phases and elements may have used one too. Put on one zero, their energies agreed within 0.13 meV per atom in nine of ten, but about one magnetic run in fifty ended in another state."}, "notes": ["A learned potential took the relaxation's first steps, and DFT finished it. No distortion of lower symmetry was looked for, except any that an order of spins or orbitals brings, so the crystal may be unstable against one.", "The hull is built from a list of measured and predicted phases of these elements, in the same method. Most of those were relaxed by a learned potential and then loosely by DFT, which in a few left the potential's cell as it was.", "A label such as La1 counts that element's sites, in the structure's order.", "Our list of phases has no other structure of this formula, so none was compared.", "The gap in r²SCAN is typically 20 to 30% too narrow, by our tests."], "structure": {"origin_choice": 2, "cell": {"a": 12.159, "c": 14.443}, "sites": [["La", "16g", 0.1709, 0.4209, 0.875], ["La", "16h", 0, 0.0124, 0.3424], ["Si", "16h", 0, 0.1266, 0.0977], ["O", "8e", 0, 0.25, 0.1435], ["O", "16h", 0, 0.0264, 0.1742], ["O", "32i", 0.1164, 0.11, 0.044], ["S", "4a", 0, 0.75, 0.125], ["S", "4b", 0, 0.25, 0.375], ["S", "16f", 0.3506, 0, 0]], "relaxed_in": "r²SCAN", "before_relaxation": {"source": "a measured one from the Crystallography Open Database", "space_group": "I4_1/amd", "origin_choice": 2, "cell": {"a": 12.098, "c": 14.379}, "sites": [["La", "16g", 0.1711, 0.4211, 0.875], ["La", "16h", 0, 0.0127, 0.3424], ["Si", "16h", 0, 0.1271, 0.0976], ["O", "8e", 0, 0.25, 0.1443], ["O", "16h", 0, 0.026, 0.1739], ["O", "32i", 0.1175, 0.1098, 0.0439], ["S", "4a", 0, 0.75, 0.125], ["S", "4b", 0, 0.25, 0.375], ["S", "16f", 0.3504, 0, 0]]}}, "values": {"formation_energy_eV_per_atom": -3.222, "energy_above_hull_meV_per_atom": 0, "cohesive_energy_eV_per_atom": 6.58, "band_gap_eV": 2.98, "gap_is_direct": false, "least_direct_gap_eV": 3.0, "density_g_per_cm3": 5.1, "volume_Å3_per_atom": 16.68, "magnetic_order": "none", "dimensions_of_bonding": 3, "is_polar": false, "nearest_neighbours_Å": {"Si–O": 1.63, "La–O": 2.44, "La–S": 2.92}, "neighbours": {"La1": "6 O (2 at 2.54, 2 at 2.56 and 2 at 2.66 Å) and 3 S (1 at 2.94 and 2 at 2.99 Å)", "La2": "3 O (1 at 2.44 and 2 at 2.56 Å) and 5 S (2 at 2.92, 1 at 2.93 and 2 at 3.49 Å) [1 more O at 3.27 Å]", "Si": "4 O (2 at 1.63, 1 at 1.64 and 1 at 1.65 Å) [SiO₄ tetrahedron, angles 103 to 121°]", "O1": "2 Si at 1.64 Å (132° apart)", "O2 and O3": "1 Si at 1.63 to 1.65 Å and 3 La at 2.44 to 2.66 Å", "S1 and S2": "4 La at 2.93 to 2.94 Å", "S3": "6 La (2 at 2.92, 2 at 2.99 and 2 at 3.49 Å)"}, "shortest_distances_of_other_pairs_Å": {"Si–Si": 3.0, "La–Si": 3.28, "La–La": 3.93}, "lowest_mixture_of_other_formulas": [{"formula": "La2Si2O7", "space_group": "P-1", "share_of_atoms": 0.638, "formation_energy_eV_per_atom": -3.49, "structure_is_from": "the Materials Project"}, {"formula": "La10OS14", "space_group": "I4_1/acd", "share_of_atoms": 0.335, "formation_energy_eV_per_atom": -2.622, "structure_is_from": "the Materials Project"}, {"formula": "SiO2", "space_group": "P3_221", "share_of_atoms": 0.027, "formation_energy_eV_per_atom": -3.021, "structure_is_from": "the Materials Project"}], "energy_above_that_mixture_meV_per_atom": -34}, "measured": ["Measured at an unlisted temperature: a = 12.098 Å and c = 14.379 Å (Zeng et al., Journal of Alloys and Compounds 291, 89, 1999; COD 1522322). The relaxed volume is 1.5% larger. In the measured cell, the relaxed fractional coordinates put every atom within 0.02 Å of its measured place.", "Measured: density 5.18 g/cm³ (tetragonal, single crystal, calculated from X-ray cell).", "Measured: volume 16.44 Å³/atom (diffraction)."], "notes_on_the_results": {"notes": ["Through its 6 O and 3 S, La1 shares faces with 6 La, edges with 2 La and 2 Si, and corners with 3 La and 2 Si. Through its 3 O and 5 S, La2 shares faces with 6 La, an edge with 1 La, and corners with 9 La and 3 Si. Through its 4 O, Si shares edges with 2 La, and corners with 5 La and 1 Si (Si–O–Si 132°).", "The formation energy is relative to double hcp La, diamond Si, O₂ molecules and orthorhombic S₈.", "The relaxed crystal is itself among the listed phases, one from the Materials Project, and the Materials Project or the COD lists a sample in its space group.", "No moments survive from a start with parallel spins.", "The band gap is indirect, from a point near k = (0, 0, 0.53) to Γ. At their nearest, the two edges' k-points lie 0.23 Å⁻¹ apart. The least direct gap lies at Γ. Here k is in the reciprocal axes of the conventional cell."]}, "run_times": {"relaxation_and_ground_state": ["The learned potential PET-MAD, first guess at the structure, which DFT may not use (64 atoms): 14 s on 4 vCPUs (Intel Xeon).", "r²SCAN single point, 2 runs (64 atoms): 22 s (45 k-points) and 55 s (2×2×2 k-mesh, spin-polarised) on 16 vCPUs.", "r²SCAN relaxation (64 atoms, 2×2×2 k-mesh, 5 steps): 23 s on 16 vCPUs (AMD EPYC).", "r²SCAN single point with band energies, 2 runs (64 atoms, 2×2×2 k-mesh): 21 s (bands at 8 k-points) and 42 s (bands at 33 k-points) on 16 vCPUs (AMD EPYC).", "Together these used 44 vCPU-minutes."]}}